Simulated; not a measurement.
{"formula": "Hf4CuSi4", "space_group": "C2/m", "property": "Bader charges", "method": {"name": "r²SCAN, with Bader's analysis of the density", "program": "our DFT code", "known_error": "In our tests on over 100 crystals, our DFT code's and VASP's mean charges of an element differed by 0.01 e in the median, and by about 0.3 e at most, in perchlorates, where our DFT code's match a calculation with all the electrons."}, "notes": ["Sites are numbered by element in the order of the structure's list, and are given only where an element's atoms differ by 0.05 e or more.", "A Bader charge is not an oxidation state: in a salt it's usually smaller, and in an alloy it also counts how the atoms share the space.", "Our own script averages the atoms' charges, and gives any maximum of the density on a bond between two like atoms of a non-metal or metalloid to those atoms.", "Electrons between the atoms, as in an electride, count as an atom's unless the density has a maximum there.", "The values leave out spin–orbit coupling."], "values": {"mean_charges_e": {"Hf": 1.39, "Cu": -0.57, "Si": -1.25}, "charges_of_unlike_sites_e": {"Si1": -1.39, "Si2": -1.12}, "mean_basin_volumes_Å3": {"Hf": 14.6, "Cu": 14.2, "Si": 18.6}}, "structure": {"cell": {"a": 9.682, "b": 3.735, "c": 8.621, "beta": 109.67}, "sites": [["Hf", "4i", 0.1083, 0, 0.3799], ["Hf", "4i", 0.2456, 0, 0.8422], ["Cu", "2a", 0, 0, 0], ["Si", "4i", 0.3859, 0, 0.3865], ["Si", "4i", 0.4627, 0, 0.1487]], "relaxed_in": "r²SCAN", "starting_structure": "a measured one from the Crystallography Open Database"}, "ground_state": {"method": "r²SCAN", "program": "our DFT code", "energy_above_hull_meV_per_atom": 0, "magnetic_order": "none"}, "run_times": {"this_property": ["Our DFT code, r²SCAN single point with Bader charges (9 atoms, 675 k-points): 9 s on 16 vCPUs (AMD EPYC)."]}}